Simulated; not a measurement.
{"formula": "KCe(SO4)2·H2O", "space_group": "P2_1/c", "property": "electronic permittivity and Born charges", "method": {"name": "HSE06 perturbation theory, with the ions held, on the structure from r²SCAN+U (U = 1 eV on Ce), in its magnetic order", "program": "dft", "known_error": "In our tests of HSE06 on 15 magnetic insulators, beside four in which it gave no value or didn't finish, the electronic permittivity was typically 6% from the measured one, and no crystal's mean error was much over 10%, except in two compounds of Eu, whose values were 20 and 51% too high, but no tested crystal was molecular or hydrogen-bonded."}, "notes": ["The indices and the reflectance, at normal incidence, hold well below the gap and above the vibrations, and the polarisability is by Clausius and Mossotti's relation. A single permittivity is a mean over directions, and the single index and the reflectance follow from the mean electronic permittivity. The principal indices are listed lowest first, and the birefringence is their spread.", "Tensors have x along a and y in the plane of a and b, and a Born tensor is that of the atom at its site's listed position, with a row for each direction of the field. An element's sites are numbered in the structure's order.", "The structure's stability wasn't tested in HSE06.", "The remaining notes are on the crystal's structure and ground state.", "In our tests on UO₂, CeO₂ and CeF₃, the gap in r²SCAN+U was about 1 to 3 eV too narrow (against the measured gaps in Chen and Kaltsoyannis, J. Phys. Chem. C 126, 11426, 2022; Lukens et al., Chemical Science, 2023; and Itoh et al., Journal of Luminescence, 2009).", "r²SCAN+U can choose the wrong magnetic order, or give one to a crystal that really has none."], "caution": "The crystal's structure or ground state is in some doubt; see the notes after the results.", "structure": {"cell": {"a": 10.151, "b": 8.525, "c": 10.329, "beta": 118.29}, "sites": [["K", "4e", 0.2153, 0.183, 0.1916], ["Ce", "4e", 0.2654, 0.6625, 0.0387], ["H", "4e", 0.2701, 0.5129, 0.4219], ["H", "4e", 0.3975, 0.0125, 0.0826], ["S", "4e", 0.0444, 0.6318, 0.1766], ["S", "4e", 0.4827, 0.689, 0.8939], ["O", "4e", 0.0447, 0.7458, 0.068], ["O", "4e", 0.064, 0.7117, 0.3108], ["O", "4e", 0.0998, 0.0483, 0.3869], ["O", "4e", 0.172, 0.5227, 0.2115], ["O", "4e", 0.3003, 0.5373, 0.5246], ["O", "4e", 0.3326, 0.6142, 0.83], ["O", "4e", 0.4049, 0.0833, 0.6103], ["O", "4e", 0.4724, 0.6709, 0.3037], ["O", "4e", 0.4765, 0.2354, 0.454]], "relaxed_in": "r²SCAN+U (U = 1 eV on Ce)", "starting_structure": "a measured one from the Crystallography Open Database"}, "values": {"electronic_permittivity": 2.49, "refractive_index": 1.58, "principal_refractive_indices": [1.55, 1.579, 1.603], "birefringence": 0.053, "reflectance_below_the_gap": 0.05, "electronic_polarisability_Å3_per_formula_unit": 15.6, "electronic_permittivity_tensor": [[2.56, 0, -0.03], [0, 2.4, 0], [-0.03, 0, 2.5]], "born_charges_e": [{"site": "K", "mean": 1.25, "tensor": [[1.32, -0.06, 0.06], [-0.05, 1.23, -0.11], [0.06, -0.11, 1.22]]}, {"site": "Ce", "mean": 4.14, "tensor": [[4.47, 0.04, -0.03], [0.02, 3.8, -0.03], [-0.11, -0.09, 4.16]]}, {"site": "H1", "mean": 0.53, "tensor": [[0.31, 0.02, 0.08], [0.05, 0.35, -0.06], [0.06, -0.05, 0.94]]}, {"site": "H2", "mean": 0.58, "tensor": [[0.47, 0.19, 0.18], [0.27, 0.74, 0.36], [0.14, 0.24, 0.52]]}, {"site": "S1", "mean": 3.63, "tensor": [[3.97, 0.56, -0.07], [0.37, 3.13, 0.71], [-0.02, 0.43, 3.79]]}, {"site": "S2", "mean": 3.54, "tensor": [[3.82, -0.28, -0.36], [-0.51, 3.56, -0.36], [-0.27, -0.68, 3.25]]}, {"site": "O1", "mean": -1.52, "tensor": [[-1.82, -0.28, 0.45], [-0.17, -1.21, 0.33], [0.41, 0.4, -1.53]]}, {"site": "O2", "mean": -1.62, "tensor": [[-1.2, 0.06, 0.15], [0.07, -1.29, -0.97], [0.14, -0.87, -2.38]]}, {"site": "O3", "mean": -1.71, "tensor": [[-2.09, 0.97, -0.68], [0.85, -1.6, 0.72], [-0.61, 0.67, -1.42]]}, {"site": "O4", "mean": -1.5, "tensor": [[-1.82, 0.3, 0.02], [0.28, -1.27, 0.08], [0.02, 0.2, -1.4]]}, {"site": "O5", "mean": -1.09, "tensor": [[-0.74, 0.09, -0.12], [0.13, -1.38, 0.22], [-0.06, 0.15, -1.13]]}, {"site": "O6", "mean": -1.48, "tensor": [[-2.01, -0.3, 0.01], [-0.24, -1.14, -0.02], [0.04, -0.01, -1.29]]}, {"site": "O7", "mean": -1.67, "tensor": [[-2.06, -1.1, -0.04], [-1.09, -2.05, -0.2], [-0.11, -0.34, -0.91]]}, {"site": "O8", "mean": -1.65, "tensor": [[-1.12, 0.3, 0], [0.25, -1.85, -0.63], [0, -0.66, -1.97]]}, {"site": "O9", "mean": -1.44, "tensor": [[-1.48, -0.03, 0.38], [-0.05, -1.01, 0.2], [0.32, 0.13, -1.83]]}]}, "measured": ["Measured: refractive index 1.61 (single crystal, at 488 nm, greatest principal value, 298 K).", "Measured: refractive index 1.592 (single crystal, at 488 nm, middle principal value, 298 K)."], "ground_state": {"method": "r²SCAN+U", "program": "dft", "energy_above_hull_meV_per_atom": 3, "magnetic_order": "ferromagnetic", "kind_of_order_is_decided_in_this_method": false}, "notes_on_the_results": {"notes": ["The remaining notes are on the crystal's structure and ground state.", "The magnetic order is undecided, since the lowest states are too close to rank with confidence."]}, "run_times": {"this_property": ["HSE06 single point (60 atoms, 6 k-points, spin-polarised): 34 min on 16 vCPUs (Intel Xeon).", "HSE06 DFPT permittivity and Born charges with their ground state (60 atoms, 6 k-points, spin-polarised): 87 min on 32 vCPUs (Intel Xeon).", "Together these used 55 vCPU-hours."]}}